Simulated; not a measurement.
{"formula": "Cu2HgGeTe2Se2", "space_group": "C2", "property": "point defect", "of": {"defect": "Hg vacancy"}, "method": {"name": "r²SCAN+rVV10 supercell at one k-point, searched from several starting structures in PBEsol, corrected for its size, and set against HSE06's band edges", "program": "VASP 6.6.1, with our DFT code for the band edges and the permittivity, and pydefect 0.10.1 for the correction", "known_error": "This sort of defect wasn't checked systematically, but donors' levels deeper than 0.1 eV were 0.4 eV from measured ones on average, and anion vacancies' 0.6 eV; formation energies were 0.5 eV off for Schottky and Frenkel pairs, nearly all in halides, and a like calculation of neutral oxygen vacancies was 0.8 eV off; those tests had no host whose gap r²SCAN closes."}, "notes": ["At a charge of 0 or above, the vacancy's holes can bond the anions around it in many ways. So further starting structures brought those anions together, or moved one towards the empty site. The most promising new structures, if any, were also relaxed in r²SCAN+rVV10, and count where it finds them clearly lower. A still lower one isn't ruled out.", "The remaining notes are on the crystal's structure and ground state.", "r²SCAN+rVV10 puts Cu's and Ag's filled d levels too high, so such a compound's gap is typically 0.6 to 1.1 eV too narrow, and can close."], "caution": "Some of these results are doubtful; see the notes after them.", "structure": {"cell": {"a": 12.838, "b": 5.965, "c": 5.95, "beta": 116.75}, "sites": [["Cu", "4c", 0.2498, 0, 0.2773], ["Hg", "2a", 0, 0.5035, 0], ["Ge", "2b", 0, 0.0315, 0.5], ["Te", "4c", 0.1416, 0.7773, 0.8699], ["Se", "4c", 0.134, 0.2424, 0.3976]], "relaxed_in": "r²SCAN+rVV10", "starting_structure": "a calculated one from the Open Quantum Materials Database"}, "values": {"host_band_gap_eV": 0.42, "stable_charges": [0, -1, -2], "transition_levels": [{"charges": "0/-1", "above_valence_band_eV": 0.06, "below_conduction_band_eV": 0.36, "kind": "shallow acceptor"}, {"charges": "-1/-2", "above_valence_band_eV": 0.25, "below_conduction_band_eV": 0.17, "kind": "shallow acceptor"}], "formation_energy_with_fermi_level_at_valence_band_top_eV": {"0": 1.02, "-1": 1.08, "-2": 1.33}, "formation_energy_with_fermi_level_in_mid_gap_eV": 0.87, "growth_for_these_energies": {"favours_the_defect": "most", "chemical_potentials_from_elements_at_0_K_eV": {"Hg": -0.21}, "in_equilibrium_with": ["the phases into which the crystal would decompose, in its place", "solid GeTe from Alexandria", "solid HgTe from the Materials Project", "solid Hg₂GeTe₄ (structure by analogy)"]}, "opposite_growth": {"chemical_potentials_from_elements_at_0_K_eV": {"Hg": -0.18}, "in_equilibrium_with": ["the phases into which the crystal would decompose, in its place", "elemental Ge", "solid GeTe from Alexandria", "solid HgTe from the Materials Project"], "adds_to_formation_energy_eV": 0.02}}, "ground_state": {"method": "r²SCAN+rVV10", "program": "our DFT code", "energy_above_hull_meV_per_atom": 20, "magnetic_order": "none"}, "notes_on_the_results": {"notes": ["Charges from +2 to −2 were calculated, in a supercell of 48 atoms whose images lie 11.1 Å apart. There, at one mean-value k-point, away from Γ, VASP relaxed 13 defect structures with PBEsol, and then, with r²SCAN+rVV10, the best at each charge that the defect held. A relaxation stops, often at its first step in the second functional, once it is predicted to gain under 4 meV more in the first or 8 meV in the second, and that gain is counted. One that runs out of steps may have up to 50 meV left. The size correction (after Kumagai and Oba) uses a static permittivity of 16.2 to 19.0 by axis, from our DFT code's perturbation theory with r²SCAN. That functional gives this crystal next to no gap, so the permittivity is a rough one, from a coarse k-mesh that avoids the points of high symmetry.", "Aligned by the mean electrostatic potential, HSE06's valence-band top lies 0.41 eV below r²SCAN+rVV10's, and its conduction-band bottom 0.01 eV above r²SCAN+rVV10's, whose gap is 0.01 eV with the supercell's settings. Since its bands meet or nearly do, r²SCAN+rVV10's edges needn't be the same states as HSE06's, so whatever rests on them is rough. Spin–orbit coupling is left out, and may narrow that gap by up to a few tenths of an eV. Unless it is said below, a deep level stays put while those edges move, so its depth changes by that edge's shift.", "The level (0/−1) is shallow: no deeper state of its hole was found by a search that began in PBEsol, and a hydrogen-like model with a calculated band mass of 1.4 free-electron masses binds it by roughly 0.062 eV. The level (−1/−2) is shallow: no deeper state of its hole was found by a search that began in PBEsol, and a hydrogen-like model with a calculated band mass of 1.4 free-electron masses binds it by roughly 0.25 eV.", "At a charge of −2, its 2 nearest Se (at first 2.71 Å away) move about 0.2 Å inwards, and its 2 nearest Te (at first 2.80 Å away) move about 0.3 Å inwards.", "These energies put the crystal 20 meV per atom above its competing phases of other formulas, which is within the functional's error, so it is taken as level with them, which narrows the chemical potentials' range or fixes them.", "With so narrow a gap in r²SCAN the bands are far from parabolic, so the band mass is rough, and so is a shallow level's depth."]}, "run_times": {"this_property": ["Our DFT code, r²SCAN single point (8 atoms, 48 k-points): 11 s on 4 vCPUs (AMD EPYC).", "Our DFT code, r²SCAN single point (8 atoms, 432 k-points): 17 s on 16 vCPUs (AMD EPYC).", "Our DFT code, r²SCAN single point with band energies (8 atoms, 216 k-points, bands at 282 k-points): 35 s on 16 vCPUs (AMD EPYC).", "Our DFT code, r²SCAN single point with band energies, 3 runs (8 atoms): from 13 s (5×5×5 k-mesh, bands at 4 k-points) to 29 s (216 k-points, bands at 15 k-points) on 4 vCPUs (AMD EPYC), summing to 69 s.", "Our DFT code, HSE06 single point with band energies, 2 runs (8 atoms, 75 k-points): 2.3 min (bands at 2 k-points) and 2.4 min (bands at 5 k-points) on 16 vCPUs (AMD EPYC).", "Our DFT code, HSE06 single point (8 atoms, 75 k-points): 1.8 min on 16 vCPUs (AMD EPYC).", "Our DFT code, r²SCAN DFPT permittivity and Born charges with their ground state (8 atoms, 42 k-points): 3.1 min on 16 vCPUs (AMD EPYC).", "Our DFT code, r²SCAN DFPT Γ-point phonons with their ground state (8 atoms, 42 k-points): 14 min on 16 vCPUs (AMD EPYC).", "pydefect, finite-size charge corrections, 6 runs: 3 to 6 s each on 4 vCPUs (Intel Xeon), summing to 23 s.", "Its runs, timed or not, include those on the perfect crystal, and any on an element, but not those behind its hull of competing phases."]}}